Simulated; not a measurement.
{"formula": "YCoAl5", "space_group": "P4/mmm", "property": "electric field gradients and quadrupole couplings", "method": {"name": "r²SCAN", "program": "dft", "known_error": "In our tests on 74 crystals, 83 quadrupole couplings of various elements lay typically 10% from the measured ones, and within 25% four times in five, though small ones can be far off."}, "notes": ["The gradients are for atoms at rest. Vzz is the tensor's principal value of largest size. A coupling is the size of eQVzz/h, for the isotope's tabulated quadrupole moment Q (Stone, IAEA, INDC(NDS)-0833, 2021). A site's number counts its element's sites in the structure's order.", "The remaining notes are on the crystal's structure and ground state.", "r²SCAN puts the magnetic metals Cr, Fe and Co too low in energy beside many of their compounds, so one that has been made can seem unstable, most of all where that element is among its competing phases."], "caution": "Some of these results are doubtful; see the notes after them.", "values": {"sites": {"Y": {"Vzz_1e21_V_per_m2": -0.17, "asymmetry": 0.0}, "Co": {"Vzz_1e21_V_per_m2": 0.39, "asymmetry": 0.0, "isotope": "59Co", "quadrupole_coupling_size_MHz": 3.97, "highest_NQR_line_MHz": 0.851}, "Al1": {"Vzz_1e21_V_per_m2": 1.65, "asymmetry": 0.0, "Vzz_axis": "along c", "isotope": "27Al", "quadrupole_coupling_size_MHz": 5.84, "highest_NQR_line_MHz": 1.75}, "Al2": {"Vzz_1e21_V_per_m2": 4.23, "asymmetry": 0.47, "Vzz_axis": "at right angles to c", "isotope": "27Al", "quadrupole_coupling_size_MHz": 15.0, "highest_NQR_line_MHz": 4.32}}}, "structure": {"cell": {"a": 4.18, "c": 6.837}, "sites": [["Y", "1a", 0, 0, 0], ["Co", "1b", 0, 0, 0.5], ["Al", "1c", 0.5, 0.5, 0], ["Al", "4i", 0, 0.5, 0.3127]], "relaxed_in": "r²SCAN", "starting_structure": "a calculated one from the Alexandria database"}, "ground_state": {"method": "r²SCAN", "program": "dft", "energy_above_hull_meV_per_atom": 12, "magnetic_order": "none"}, "notes_on_the_results": {"notes": ["By Löwdin's projections, Al1's p orbital along the axis of Vzz holds 0.69 electrons, and the two across it 0.76 each on average; Al2's p orbital along the axis of Vzz holds 0.56 electrons, and the two across it 0.79 each on average. These counts move charge from anions to cations, so they compare only between sites with like neighbours, and to about 0.03 electron. In our tests such counts followed large changes of a gradient, but not always those of about 10%.", "At Y and Co, a coarser mesh of k-points may change the gradient by up to a quarter, or by 0.04 × 10²¹ V/m² where it is small."]}, "run_times": {"this_property": ["r²SCAN single point with electric field gradients (7 atoms, 3,136 k-points): 9 s on 16 vCPUs (AMD EPYC).", "r²SCAN single point with electric field gradients (7 atoms, 1,536 k-points): 9 s on 4 vCPUs (AMD EPYC).", "r²SCAN single point (7 atoms, 720 k-points): 7 s on 4 vCPUs (AMD EPYC).", "Together these used 3.5 vCPU-minutes."]}}